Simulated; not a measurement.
{"formula": "CsCdInF6", "space_group": "Imma", "property": "electric field gradients and quadrupole couplings", "method": {"name": "r²SCAN", "program": "dft", "known_error": "In our tests on 74 crystals, 83 quadrupole couplings of various elements lay typically 10% from the measured ones, and within 25% four times in five, though small ones can be far off."}, "notes": ["The gradients are for atoms at rest. Vzz is the tensor's principal value of largest size. A coupling is the size of eQVzz/h, for the isotope's tabulated quadrupole moment Q (Stone, IAEA, INDC(NDS)-0833, 2021). A site's number counts its element's sites in the structure's order.", "Spin–orbit coupling is left out, which can move the gradients at and beside In. In our tests it moved some heavy elements' by next to nothing, and Bi's in Bi₂Se₃ by over half.", "The remaining notes are on the crystal's structure and ground state.", "The gap of a halide in r²SCAN is typically 25 to 35% too narrow, by our tests."], "caution": "Some of these results are doubtful; see the notes after them.", "structure": {"cell": {"a": 7.764, "b": 8.011, "c": 11.173}, "sites": [["Cs", "4e", 0, 0.25, 0.6111], ["Cd", "4c", 0.25, 0.25, 0.25], ["In", "4a", 0, 0, 0], ["F", "4e", 0, 0.25, 0.3376], ["F", "4e", 0, 0.25, 0.9447], ["F", "16j", 0.1917, 0.0391, 0.1241]], "relaxed_in": "r²SCAN", "starting_structure": "a calculated one from the Alexandria database"}, "values": {"sites": {"Cs": {"Vzz_1e21_V_per_m2": -0.82, "asymmetry": 0.69, "isotope": "133Cs", "quadrupole_coupling_size_MHz": 0.068, "highest_NQR_line_MHz": 0.014}, "Cd": {"Vzz_1e21_V_per_m2": 6.95, "asymmetry": 0.99}, "In": {"Vzz_1e21_V_per_m2": 6.54, "asymmetry": 0.32, "Vzz_axis": "along b", "isotope": "115In", "quadrupole_coupling_size_MHz": 122, "highest_NQR_line_MHz": 20.2}, "F1": {"Vzz_1e21_V_per_m2": 6.07, "asymmetry": 0.86}, "F2": {"Vzz_1e21_V_per_m2": 9.65, "asymmetry": 0.28}, "F3": {"Vzz_1e21_V_per_m2": 8.02, "asymmetry": 0.51}}}, "ground_state": {"method": "r²SCAN", "program": "dft", "energy_above_hull_meV_per_atom": 26, "magnetic_order": "none"}, "notes_on_the_results": {"notes": ["By Löwdin's projections, In's p orbital along the axis of Vzz holds 0.32 electrons, and the two across it 0.33 each on average. These counts move charge from anions to cations, so they compare only between sites with like neighbours, and to about 0.03 electron. In our tests an imbalance of under 0.2 electron followed the gradient poorly.", "Where the asymmetry is near 1, Vzz's sign and axis say little."]}, "run_times": {"this_property": ["r²SCAN single point with electric field gradients (18 atoms, 5×5×5 k-mesh): 47 s on 4 vCPUs (Intel Xeon).", "r²SCAN single point (18 atoms, 5×5×5 k-mesh): 68 s on 4 vCPUs (Intel Xeon).", "Together these used 7.7 vCPU-minutes."]}}